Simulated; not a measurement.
{"formula": "Au(SeO3)Cl", "space_group": "P-1", "property": "point defect", "of": {"defect": "interstitial O"}, "method": {"name": "HSE06 supercell at one k-point, with the atoms held where r²SCAN+rVV10 left them after a search in PBEsol, and corrected for its size", "program": "VASP 6.6.1, with our DFT code for the band gap and the permittivities, and pydefect 0.10.1 for the correction"}, "notes": ["Charges from +2 to −2 were calculated, in a supercell of 72 atoms whose images lie 10.8 Å apart. There, at one mean-value k-point, away from Γ, VASP relaxed 15 defect structures with PBEsol, and then, with r²SCAN+rVV10, the best at each charge that the defect held. A relaxation stops, often at its first step in the second functional, once it is predicted to gain under 4 meV more in the first or 8 meV in the second, and that gain is counted. One that runs out of steps may have up to 50 meV left. The size correction (after Kumagai and Oba) uses a static permittivity of 4.0 to 8.3 by axis.", "VASP then ran HSE06 on three of the defect's structures and on the perfect cell, with the atoms held. Those are the states that were stable in r²SCAN or might become so, and the hybrid hasn't tested any other charge. The valence-band top is the perfect cell's highest level, moved by r²SCAN's step from its k-point to the true top, and the gap of 2.8 eV is HSE06's by our DFT code. These values leave out spin–orbit coupling, which hardly changes the ground state's gap.", "Each charge's spin was chosen at a k-point that splits degenerate levels, and in PBEsol unless another came close there, so a higher one may be the true one. Only its likeliest places were calculated, so a lower one may have been missed. Only the nearest neighbours are listed, so longer bonds may be left out.", "The remaining notes are on the crystal's structure and ground state.", "In our tests on compounds of Rh, Ir, Pd, Pt or Au with oxygen or a halogen, the gap in r²SCAN+rVV10 was typically 30 to 50% narrower than HSE06's, which may itself be too wide."], "caution": "Some of these results are doubtful; see the notes after them.", "values": {"host_band_gap_eV": 2.75, "stable_charges": [1, 0], "transition_levels": [{"charges": "+1/0", "above_valence_band_eV": 0.42, "below_conduction_band_eV": 2.33}]}, "structure": {"cell": {"a": 4.171, "b": 9.725, "c": 10.543, "alpha": 80.25, "beta": 87.65, "gamma": 86.92}, "sites": [["Au", "1a", 0, 0, 0], ["Au", "1b", 0, 0, 0.5], ["Au", "2i", 0.003, 0.5801, 0.1864], ["Se", "2i", 0.2212, 0.7134, 0.8982], ["Se", "2i", 0.3072, 0.1337, 0.7263], ["Cl", "2i", 0.2719, 0.1992, 0.432], ["Cl", "2i", 0.357, 0.497, 0.654], ["O", "2i", 0.0288, 0.7628, 0.2457], ["O", "2i", 0.0864, 0.0043, 0.6831], ["O", "2i", 0.0695, 0.3982, 0.1261], ["O", "2i", 0.0886, 0.1706, 0.0699], ["O", "2i", 0.3447, 0.6468, 0.0502], ["O", "2i", 0.3766, 0.0459, 0.8788]], "relaxed_in": "r²SCAN+rVV10", "starting_structure": "a measured one from the Crystallography Open Database"}, "ground_state": {"method": "r²SCAN+rVV10", "program": "our DFT code", "energy_above_hull_meV_per_atom": 0, "magnetic_order": "none"}, "notes_on_the_results": {"notes": ["As the Fermi level rises through the gap, the defect's charge goes from +1 to 0. (+1/0) lies 0.42 eV above the valence-band top and 2.33 eV below the conduction-band bottom. No negative state was found to be stable in the gap.", "Counting from the valence-band top, the study from r²SCAN+rVV10's energies, in the same gap, has (+1/0) at 0.54 eV.", "At a charge of 0, it has 1 O at 1.43 Å. At a charge of +1, with one unpaired electron and 66% of the atoms' spin on one O, it has 1 O at 1.34 Å.", "At a charge of +1, HSE06 leaves a force of 1.5 eV/Å, net of any in the perfect cell, on an atom, so that state might gain up to some tenths of an eV by relaxing.", "HSE06 often makes so wide a gap too narrow, by a few tenths of an eV or, in the widest, by over 2 eV, so levels may lie further from one edge or both than is given, and one just inside the true gap may be missed."], "on_the_method": {"known_error": "This sort of defect wasn't checked systematically, but donors' levels deeper than 0.1 eV were 0.3 eV from measured ones on average, and anion vacancies' 0.5 eV."}}, "run_times": {"this_property": ["Our DFT code, r²SCAN single point (24 atoms, 24 k-points): 25 s on 4 vCPUs (AMD EPYC).", "Our DFT code, r²SCAN single point (24 atoms, 96 k-points): 20 s on 16 vCPUs (AMD EPYC).", "Our DFT code, r²SCAN single point with band energies, 3 runs (24 atoms, 24 k-points): from 13 s (bands at 30 k-points) to 21 s (bands at 109 k-points) on 16 vCPUs (AMD EPYC), summing to 54 s.", "Our DFT code, HSE06 single point with band energies (24 atoms, 24 k-points, bands at 1 k-point): 4.6 min on 16 vCPUs (Intel Xeon).", "Our DFT code, r²SCAN single point with band energies (24 atoms, 56 k-points, bands at 4 k-points): 14 s on 16 vCPUs (Intel Xeon).", "Our DFT code, r²SCAN DFPT Γ-point phonons, permittivity and Born charges with their ground state (24 atoms, 40 k-points, further k-points of its own for the field's response): 4.0 min on 16 vCPUs (Intel Xeon).", "pydefect, finite-size charge corrections, 14 runs: 2 to 3 s each on 4 vCPUs, summing to 34 s.", "Its runs, timed or not, include those on the perfect crystal, and the semilocal search for the defect's structures."]}}